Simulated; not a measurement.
{"formula": "SrZnOSe", "space_group": "Pnma", "property": "electric field gradients and quadrupole couplings", "method": {"name": "r²SCAN", "program": "dft", "known_error": "In our tests on 74 crystals, 83 quadrupole couplings of various elements lay typically 10% from the measured ones, and within 25% four times in five, though small ones can be far off."}, "notes": ["The gradients are for atoms at rest. Vzz is the tensor's principal value of largest size. A coupling is the size of eQVzz/h, for the isotope's tabulated quadrupole moment Q (Stone, IAEA, INDC(NDS)-0833, 2021).", "The remaining notes are on the crystal's structure and ground state.", "The gap in r²SCAN is typically 20 to 30% too narrow, by our tests."], "caution": "Some of these results are doubtful; see the notes after them.", "values": {"sites": {"Sr": {"Vzz_1e21_V_per_m2": 7.0, "asymmetry": 0.91, "isotope": "87Sr", "quadrupole_coupling_size_MHz": 51.6, "highest_NQR_line_MHz": 7.99}, "Zn": {"Vzz_1e21_V_per_m2": -6.98, "asymmetry": 0.32, "Vzz_axis": "at 24° to its shortest bond (to O)", "isotope": "67Zn", "quadrupole_coupling_size_MHz": 20.6, "highest_NQR_line_MHz": 6.06}, "O": {"Vzz_1e21_V_per_m2": 7.06, "asymmetry": 0.55, "isotope": "17O", "quadrupole_coupling_size_MHz": 4.37, "highest_NQR_line_MHz": 1.25}, "Se": {"Vzz_1e21_V_per_m2": -11.6, "asymmetry": 0.69}}}, "structure": {"cell": {"a": 6.13, "b": 4.053, "c": 13.537}, "sites": [["Sr", "4c", 0.2424, 0.25, 0.1017], ["Zn", "4c", 0.161, 0.25, 0.8108], ["O", "4c", 0.3392, 0.25, 0.6934], ["Se", "4c", 0.2423, 0.25, 0.413]], "relaxed_in": "r²SCAN", "starting_structure": "a calculated one from the Open Quantum Materials Database"}, "ground_state": {"method": "r²SCAN", "program": "dft", "energy_above_hull_meV_per_atom": 21, "magnetic_order": "none"}, "notes_on_the_results": {"notes": ["Where the asymmetry is near 1, Vzz's sign and axis say little.", "The remaining notes are on the crystal's structure and ground state.", "Another structure of this formula, one from OQMD in space group P6_3mc, lies 21 meV per atom below the crystal."]}, "run_times": {"this_property": ["r²SCAN single point with electric field gradients (16 atoms, 112 k-points): 23 s on 4 vCPUs (AMD EPYC)."]}}